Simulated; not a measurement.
{"formula": "YCuAuGe2", "space_group": "I-4m2", "property": "Mössbauer parameters", "of": {"nucleus": "197Au"}, "method": {"name": "r²SCAN", "program": "dft", "known_error": "Those of linear gold(I) were 11 to 38% too small, and those of square-planar gold(III) up to 1.9 mm/s off, most of all where the measured one is near zero."}, "notes": ["Spin–orbit coupling is left out, which can move the gradients at and beside Au. In our tests it moved some heavy elements' by next to nothing, and Bi's in Bi₂Se₃ by over half."], "values": {"sites": {"Au": {"isomer_shift_mm_per_s": null, "quadrupole_splitting_mm_per_s": -0.75, "Vzz_1e21_V_per_m2": -7.09, "asymmetry": 0, "Vzz_axis": "along c"}}}, "structure": {"cell": {"a": 4.145, "c": 10.59}, "sites": [["Y", "2a", 0, 0, 0], ["Cu", "2c", 0, 0.5, 0.25], ["Au", "2d", 0, 0.5, 0.75], ["Ge", "4e", 0, 0, 0.3862]], "relaxed_in": "r²SCAN", "starting_structure": "a calculated one from the Alexandria database"}, "ground_state": {"method": "r²SCAN", "program": "dft", "energy_above_hull_meV_per_atom": 50, "magnetic_order": "none"}, "notes_on_the_results": {"notes": ["The parameters are for atoms at rest. Velocities are for the γ ray of 77.3 keV. The splitting has the sign of eQVzz, for the ground level's tabulated quadrupole moment Q of +547 mb (Stone, IAEA, INDC(NDS)-0833, 2021).", "At Au the isomer shift comes out as +2.26 mm/s.", "By Löwdin's projections in the DFT code, Au's d orbitals hold 9.59 electrons, and dxy + dx²−y² − (dxz + dyz)/2 − dz² is +0.04, with z along the axis of Vzz. These counts move charge from anions to cations, so they compare only between sites with like neighbours, and to about 0.03 electron. A positive imbalance makes Vzz more positive, but uneven p orbitals, which aren't counted, often outweigh it.", "The isomer shift is against a source in Pt, from the density at the nucleus by a straight line that is fitted to the measured shifts of 12 sites. It misses those by nearly a fifth of their range, so the shift isn't given as a value."]}, "run_times": {"this_property": ["r²SCAN single point with electric field gradients (5 atoms, 4,608 k-points): 82 s on 4 vCPUs (Intel Xeon).", "r²SCAN single point with electric field gradients on a coarser k-mesh as a check (5 atoms, 2,025 k-points): 42 s on 4 vCPUs (Intel Xeon).", "r²SCAN single point (5 atoms, 972 k-points): 21 s on 4 vCPUs (AMD EPYC).", "Together these used 9.7 vCPU-minutes."]}}